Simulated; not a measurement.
{"material": "SrTiO₃/Y₀.₅Bi₀.₅GaO₃ on Y₀.₅Bi₀.₅GaO₃(001)", "family": "junctions of perovskite oxides", "design": {"substrate": "Y0.5Bi0.5GaO3", "face": "001", "first": "SrTiO3", "second": "Y0.5Bi0.5GaO3"}, "junction": "SrTiO₃/Y₀.₅Bi₀.₅GaO₃ on Y₀.₅Bi₀.₅GaO₃(001)", "structure": "perovskite", "substrate": "Y₀.₅Bi₀.₅GaO₃", "face": "(001)", "method": {"program": "dft", "version": "0.2.0 for most permittivities and relaxations of superlattices", "settings": "PAW at 520 eV. Each layer is relaxed in r²SCAN as a strained bulk crystal. Its band edges are those of a dielectric-dependent hybrid, which is PBE0 with its share of exact exchange set once to the inverse of the layer's electronic permittivity in r²SCAN. r²SCAN adds the shifts from a finer k-mesh and from spin–orbit coupling. The potentials at the atoms of an r²SCAN superlattice line up the two layers, whose middles are held while the interfaces relax, and the barriers are the mean of its two interfaces'."}, "check_against_measurements": {"summary": "The barrier for holes was compared with five measured junctions (Schafranek et al., 2011; Treske et al., 2015; Baniecki et al., 2017; Kim et al., 2019; Hoffmann et al., 2026), which are too few for a verdict. Two of the five are photoemission values that their authors think 0.3 and 0.4 eV too small, and two more junctions were left out since laboratories disagree. Its mean error was 0.58 eV in a value, more than the measured values' mean size of 0.34 eV, and 0.43 eV in a change between two junctions, which beats predicting no change (0.73 eV) only through one of the five. Two barriers calculated as 1.1 eV were measured as 0.16 and 0.30 eV, and one calculated as −0.54 eV as 0.15 eV. HSE06, which hadn't been chosen beforehand, did better on the same five, with 0.37 eV in a value and 0.16 eV in a change. The barrier for electrons did worse than predicting no change, with a mean error of 1.2 eV on six junctions, whose values were derived from valence offsets and gaps, or from tunnelling fits that their authors call underestimates (Kim et al., 2017 and 2019; Cho et al., 2021). Alloys and the gaps are unchecked.", "properties": {"barrier for holes": {"bar": "missed, with too few cases, an error in a change of 0.43 eV, against a bar of 0.35 and 0.73 for predicting no change, and an error in a value of 0.58 eV, against a bar of 0.17", "least_change_taken_as_resolved": "0.75 eV"}}, "failed": {"barrier for electrons": "an error in a change of 0.83 eV, against a bar of 0.13 and 0.27 for predicting no change"}}, "warnings": "An alloy is one small ordered cell, the interfaces are undoped, and the atoms don't vibrate. Whether a layer could be grown, or would relax its strain, separate or take another structure, is untested. Each bulk layer keeps a centre of inversion, so a ferroelectric is calculated unpolarised. The superlattice's free planes can polarise. In five junctions with a titanate, barring their moves in the plane changed the r²SCAN line-up by up to 0.05 eV. Relaxed in the DFT code's r²SCAN, eleven alloys' lattice constants lay from 0.1% below to 0.8% above the interpolated ones, so an alloy's strains can be out by that much. Two B cations in equal amounts are in rock-salt order, whose gap may be far from a random alloy's. The layers share an AO plane at one interface and a BO₂ plane at the other, and the barriers are the mean of the two. Those planes leave no charge even where the cations' valences differ, so any electron gas is left out.", "definitions": "The barrier for electrons is the second layer's conduction edge less the first's, and that for holes is the first's valence edge less the second's. Of the four methods, the last is the result, and the only one that the check against measurements speaks of. The substrate only sets the lattice in the plane. Strain is positive under tension, against a lattice that in an alloy is interpolated linearly between calculated ones.", "barriers_from_the_first_layer_into_the_second_eV": {"r²SCAN": {"electrons": 2.413, "holes": -0.766}, "HSE06": {"electrons": 2.174, "holes": -0.923}, "dielectric-dependent hybrid": {"electrons": 2.274, "holes": -0.781}, "that hybrid with spin–orbit coupling": {"electrons": 1.488, "holes": -0.78}}, "calculated_alignment": "staggered (type II)", "layers": [{"material": "SrTiO₃", "is_an_ordered_model_of_an_alloy": false, "strains_along_the_cell_vectors_in_the_plane_percent": [-1.7, -1.7], "principal_strains_in_the_plane_percent": [-1.7, -1.7], "strain_along_the_growth_percent": 1.42, "mean_bonds_A": {"Ti–O": 1.948}, "mean_B_O_B_angles_degrees": {"in the plane": 167.0, "across the plane": 179.8}, "electronic_permittivity_r2scan": 5.64, "share_of_exact_exchange": 0.177, "orbitals_of_the_edges_r2scan": {"valence": {"O 2p": 0.997}, "conduction": {"O 2p": 0.016, "Ti 3d": 0.984}}, "gap_eV": {"r²SCAN": 2.443, "HSE06": 3.528, "dielectric-dependent hybrid": 3.601, "that hybrid with spin–orbit coupling": 3.585}, "structure_before_relaxing_A": {"symbols": ["O", "O", "O", "O", "O", "O", "O", "O", "O", "O", "O", "O", "Ti", "Ti", "Ti", "Ti", "Sr", "Sr", "Sr", "Sr"], "cell": [[5.43, 0.0, 0.0], [0.0, 5.43, 0.0], [0.0, 0.0, 7.892863]], "positions": [[1.22175, 1.49325, -0.197324], [3.93675, 1.22175, 0.197324], [1.49325, 4.20825, -0.197324], [4.20825, 3.93675, 0.197324], [0.271496, 0.0, 1.973216], [2.443504, 2.715, 1.973216], [1.49325, 1.22175, 4.143756], [4.20825, 1.49325, 3.749107], [1.22175, 3.93675, 4.143756], [3.93675, 4.20825, 3.749107], [-0.271496, 0.0, 5.919647], [2.986496, 2.715, 5.919647], [0.0, 0.0, 0.0], [2.715, 2.715, 0.0], [0.0, 0.0, 3.946431], [2.715, 2.715, 3.946431], [2.715, 0.0, 1.973216], [0.0, 2.715, 1.973216], [2.715, 0.0, 5.919647], [0.0, 2.715, 5.919647]]}, "structure_after_relaxing_A": {"symbols": ["O", "O", "O", "O", "O", "O", "O", "O", "O", "O", "O", "O", "Ti", "Ti", "Ti", "Ti", "Sr", "Sr", "Sr", "Sr"], "cell": [[5.43, 0.0, 0.0], [0.0, 5.43, 0.0], [0.0, -0.000609, 7.922745]], "positions": [[1.203194, 1.511197, 7.920585], [3.918194, 1.203194, 0.00216], [1.511806, 4.226197, 7.920585], [4.226806, 3.918194, 0.00216], [0.003059, -0.000152, 1.980686], [2.711941, 2.714848, 1.980686], [1.511806, 1.202889, 3.963533], [4.226806, 1.511502, 3.959212], [1.203194, 3.917889, 3.963533], [3.918194, 4.226502, 3.959212], [5.426941, -0.000457, 5.942059], [2.718059, 2.714543, 5.942059], [0.0, -0.0, 0.0], [2.715, 2.715, -0.0], [-0.0, -0.000304, 3.961373], [2.715, 2.714696, 3.961373], [2.714951, -0.000152, 1.980686], [4.9e-05, 2.714848, 1.980686], [2.715049, -0.000457, 5.942059], [-4.9e-05, 2.714543, 5.942059]]}}, {"material": "Y₀.₅Bi₀.₅GaO₃", "is_an_ordered_model_of_an_alloy": true, "strains_along_the_cell_vectors_in_the_plane_percent": [0.0, 0.0], "principal_strains_in_the_plane_percent": [0.0, 0.0], "strain_along_the_growth_percent": -0.22, "mean_bonds_A": {"Ga–O": 1.991}, "mean_B_O_B_angles_degrees": {"in the plane": 149.4, "across the plane": 148.4}, "electronic_permittivity_r2scan": 5.08, "share_of_exact_exchange": 0.197, "orbitals_of_the_edges_r2scan": {"valence": {"O 2s": 0.006, "O 2p": 0.785, "Ga 4p": 0.005, "Y 4d": 0.011, "Bi 6s": 0.183, "Bi 6p": 0.005}, "conduction": {"O 2s": 0.082, "O 2p": 0.112, "Ga 4p": 0.031, "Y 4d": 0.139, "Bi 6p": 0.634}}, "gap_eV": {"r²SCAN": 4.09, "HSE06": 4.778, "dielectric-dependent hybrid": 5.094, "that hybrid with spin–orbit coupling": 4.293}, "structure_before_relaxing_A": {"symbols": ["O", "O", "O", "O", "O", "O", "O", "O", "O", "O", "O", "O", "Ga", "Ga", "Ga", "Ga", "Y", "Bi", "Y", "Bi"], "cell": [[5.43, 0.0, 0.0], [0.0, 5.43, 0.0], [0.0, 0.0, 7.679]], "positions": [[1.22175, 1.49325, -0.191979], [3.93675, 1.22175, 0.191979], [1.49325, 4.20825, -0.191979], [4.20825, 3.93675, 0.191979], [0.271494, 0.0, 1.91975], [2.443506, 2.715, 1.91975], [1.22175, 1.49325, 4.031479], [3.93675, 1.22175, 3.647521], [1.49325, 4.20825, 4.031479], [4.20825, 3.93675, 3.647521], [-0.271494, 0.0, 5.75925], [2.986494, 2.715, 5.75925], [0.0, 0.0, 0.0], [2.715, 2.715, 0.0], [0.0, 0.0, 3.8395], [2.715, 2.715, 3.8395], [2.715, 0.0, 1.91975], [0.0, 2.715, 1.91975], [2.715, 0.0, 5.75925], [0.0, 2.715, 5.75925]]}, "structure_after_relaxing_A": {"symbols": ["O", "O", "O", "O", "O", "O", "O", "O", "O", "O", "O", "O", "Ga", "Ga", "Ga", "Ga", "Y", "Bi", "Y", "Bi"], "cell": [[5.43, 0.0, 0.0], [0.0, 5.43, 0.0], [0.0, 0.0, 7.66182]], "positions": [[1.132134, 1.574718, 7.269671], [3.78449, 1.084591, 0.381423], [1.64551, 4.345409, 7.280398], [4.297866, 3.855282, 0.392149], [0.55392, 0.094126, 1.915455], [2.226293, 2.902651, 1.915455], [1.132134, 1.574718, 4.223059], [3.78449, 1.084591, 3.449488], [1.64551, 4.345409, 4.212333], [4.297866, 3.855282, 3.438761], [4.87608, -0.094126, 5.746365], [3.203707, 2.527349, 5.746365], [-0.0, -0.0, -0.0], [2.715, 2.715, -0.0], [-0.0, -0.0, 3.83091], [2.715, 2.715, 3.83091], [2.777441, -0.279868, 1.915455], [-0.067329, 2.479167, 1.915455], [2.652559, 0.279868, 5.746365], [0.067329, 2.950833, 5.746365]]}}], "superlattice": {"thicknesses_A": {"SrTiO₃": 21.8, "Y₀.₅Bi₀.₅GaO₃": 24.9}, "atoms_held": [1, 3, 6, 8, 11, 14, 17, 20, 23, 26, 29, 31, 34, 36, 39, 42, 45, 48, 51, 53, 56, 59, 63, 66, 70, 73, 76, 79, 82, 85, 89, 92, 95, 98, 102, 105, 108, 111, 115, 118], "structure_before_relaxing_A": {"symbols": ["O", "O", "O", "O", "O", "O", "O", "O", "O", "O", "O", "O", "O", "O", "O", "O", "O", "O", "O", "O", "O", "O", "O", "O", "O", "O", "O", "O", "O", "O", "O", "O", "O", "Ti", "Ti", "Ti", "Ti", "Ti", "Ti", "Ti", "Ti", "Ti", "Ti", "Ti", "Sr", "Sr", "Sr", "Sr", "Sr", "Sr", "Sr", "Sr", "Sr", "Sr", "Sr", "O", "O", "O", "O", "O", "O", "O", "O", "O", "O", "O", "O", "O", "O", "O", "O", "O", "O", "O", "O", "O", "O", "O", "O", "O", "O", "O", "O", "O", "O", "O", "O", "O", "O", "O", "O", "O", "O", "O", "Ga", "Ga", "Ga", "Ga", "Ga", "Ga", "Ga", "Ga", "Ga", "Ga", "Ga", "Ga", "Ga", "Y", "Y", "Y", "Bi", "Bi", "Bi", "Y", "Y", "Y", "Y", "Bi", "Bi", "Bi"], "cell": [[5.43, 0.0, 0.0], [0.0, 5.43, 0.0], [0.0, -0.001675, 46.688464]], "positions": [[1.203194, 1.510131, 46.686304], [1.203194, 1.511197, 7.920585], [1.203194, 1.510588, 15.84333], [3.918194, 1.202585, 7.924905], [3.918194, 1.201976, 15.84765], [1.511806, 4.225131, 46.686304], [1.511806, 4.226197, 7.920585], [1.511806, 4.225588, 15.84333], [4.226806, 3.917585, 7.924905], [4.226806, 3.916976, 15.84765], [0.003059, 5.429848, 1.980686], [0.003059, 5.429239, 9.903431], [0.003059, 5.42863, 17.826176], [2.711941, 2.714848, 1.980686], [2.711941, 2.714239, 9.903431], [2.711941, 2.71363, 17.826176], [1.511806, 1.202889, 3.963533], [1.511806, 1.20228, 11.886278], [1.511806, 1.201671, 19.809023], [4.226806, 1.511502, 3.959212], [4.226806, 1.510893, 11.881957], [4.226806, 1.510284, 19.804702], [1.203194, 3.917889, 3.963533], [1.203194, 3.91728, 11.886278], [1.203194, 3.916671, 19.809023], [3.918194, 4.226502, 3.959212], [3.918194, 4.225893, 11.881957], [3.918194, 4.225284, 19.804702], [5.426941, 5.429543, 5.942059], [5.426941, 5.428934, 13.864804], [2.718059, 2.714543, 5.942059], [2.718059, 2.713934, 13.864804], [2.718059, 2.713325, 21.787549], [-0.0, -0.0, -0.0], [-0.0, 5.429391, 7.922745], [-0.0, 5.428782, 15.84549], [2.715, 2.714391, 7.922745], [2.715, 2.713782, 15.84549], [-0.0, 5.429696, 3.961373], [-0.0, 5.429087, 11.884118], [-0.0, 5.428478, 19.806863], [2.715, 2.714696, 3.961373], [2.715, 2.714087, 11.884118], [2.715, 2.713478, 19.806863], [2.714951, 5.429848, 1.980686], [2.714951, 5.429239, 9.903431], [2.714951, 5.42863, 17.826176], [4.9e-05, 2.714848, 1.980686], [4.9e-05, 2.714239, 9.903431], [4.9e-05, 2.71363, 17.826176], [2.715049, 5.429543, 5.942059], [2.715049, 5.428934, 13.864804], [5.429951, 2.714543, 5.942059], [5.429951, 2.713934, 13.864804], [5.429951, 2.713325, 21.787549], [1.132134, 1.573043, 23.310855], [1.132134, 1.573043, 30.972675], [1.132134, 1.573043, 38.634495], [3.78449, 1.082916, 24.084427], [3.78449, 1.082916, 31.746247], [3.78449, 1.082916, 39.408067], [3.78449, 1.084591, 0.381423], [1.64551, 4.343734, 23.321582], [1.64551, 4.343734, 30.983402], [1.64551, 4.343734, 38.645222], [4.297866, 3.853607, 24.095153], [4.297866, 3.853607, 31.756973], [4.297866, 3.853607, 39.418793], [4.297866, 3.855282, 0.392149], [0.55392, 0.092451, 25.618459], [0.55392, 0.092451, 33.280279], [0.55392, 0.092451, 40.942099], [2.226293, 2.900976, 25.618459], [2.226293, 2.900976, 33.280279], [2.226293, 2.900976, 40.942099], [1.132134, 1.573043, 27.926063], [1.132134, 1.573043, 35.587883], [1.132134, 1.573043, 43.249703], [3.78449, 1.082916, 27.152492], [3.78449, 1.082916, 34.814312], [3.78449, 1.082916, 42.476132], [1.64551, 4.343734, 27.915337], [1.64551, 4.343734, 35.577157], [1.64551, 4.343734, 43.238977], [4.297866, 3.853607, 27.141765], [4.297866, 3.853607, 34.803585], [4.297866, 3.853607, 42.465405], [4.87608, 5.334199, 21.787549], [4.87608, 5.334199, 29.449369], [4.87608, 5.334199, 37.111189], [4.87608, 5.334199, 44.773009], [3.203707, 2.525674, 29.449369], [3.203707, 2.525674, 37.111189], [3.203707, 2.525674, 44.773009], [-0.0, 5.428325, 23.703004], [-0.0, 5.428325, 31.364824], [-0.0, 5.428325, 39.026644], [2.715, 2.713325, 23.703004], [2.715, 2.713325, 31.364824], [2.715, 2.713325, 39.026644], [2.715, 2.715, -0.0], [-0.0, 5.428325, 27.533914], [-0.0, 5.428325, 35.195734], [-0.0, 5.428325, 42.857554], [2.715, 2.713325, 27.533914], [2.715, 2.713325, 35.195734], [2.715, 2.713325, 42.857554], [2.777441, 5.148457, 25.618459], [2.777441, 5.148457, 33.280279], [2.777441, 5.148457, 40.942099], [5.362671, 2.477492, 25.618459], [5.362671, 2.477492, 33.280279], [5.362671, 2.477492, 40.942099], [2.652559, 0.278193, 21.787549], [2.652559, 0.278193, 29.449369], [2.652559, 0.278193, 37.111189], [2.652559, 0.278193, 44.773009], [0.067329, 2.949158, 29.449369], [0.067329, 2.949158, 37.111189], [0.067329, 2.949158, 44.773009]]}, "structure_after_relaxing_A": {"symbols": ["O", "O", "O", "O", "O", "O", "O", "O", "O", "O", "O", "O", "O", "O", "O", "O", "O", "O", "O", "O", "O", "O", "O", "O", "O", "O", "O", "O", "O", "O", "O", "O", "O", "Ti", "Ti", "Ti", "Ti", "Ti", "Ti", "Ti", "Ti", "Ti", "Ti", "Ti", "Sr", "Sr", "Sr", "Sr", "Sr", "Sr", "Sr", "Sr", "Sr", "Sr", "Sr", "O", "O", "O", "O", "O", "O", "O", "O", "O", "O", "O", "O", "O", "O", "O", "O", "O", "O", "O", "O", "O", "O", "O", "O", "O", "O", "O", "O", "O", "O", "O", "O", "O", "O", "O", "O", "O", "O", "O", "Ga", "Ga", "Ga", "Ga", "Ga", "Ga", "Ga", "Ga", "Ga", "Ga", "Ga", "Ga", "Ga", "Y", "Y", "Y", "Bi", "Bi", "Bi", "Y", "Y", "Y", "Y", "Bi", "Bi", "Bi"], "cell": [[5.43, 0.0, 0.0], [0.0, 5.43, 0.0], [0.0, -0.001675, 46.688464]], "positions": [[1.182846, 1.545147, 46.409369], [1.203194, 1.511197, 7.920585], [1.20681, 1.500846, 15.818284], [3.918194, 1.202585, 7.924905], [3.931512, 1.222524, 15.871317], [1.61505, 4.34394, 46.375184], [1.511806, 4.226197, 7.920585], [1.493296, 4.213598, 15.819841], [4.226806, 3.917585, 7.924905], [4.19755, 3.940329, 15.87586], [0.162177, 5.457146, 1.970127], [0.003059, 5.429239, 9.903431], [0.07936, 5.413401, 17.836599], [2.554707, 2.74466, 1.997056], [2.711941, 2.714239, 9.903431], [2.617437, 2.685351, 17.835768], [1.478457, 1.2284, 4.031527], [1.511806, 1.20228, 11.886278], [1.585677, 1.068801, 20.036892], [4.184492, 1.465741, 3.907414], [4.226806, 1.510893, 11.881957], [4.288013, 1.545069, 19.654234], [1.224329, 3.948887, 4.03666], [1.203194, 3.91728, 11.886278], [1.154503, 3.845583, 19.884007], [3.96031, 4.187921, 3.904778], [3.918194, 4.225893, 11.881957], [3.820164, 4.282326, 19.76479], [5.388214, 5.435281, 5.944157], [5.426941, 5.428934, 13.864804], [2.751363, 2.719775, 5.947325], [2.718059, 2.713934, 13.864804], [2.969622, 2.560894, 21.73006], [-0.075941, 0.050099, 0.045425], [0.0, 5.429391, 7.922745], [0.00615, 5.448211, 15.850295], [2.715, 2.714391, 7.922745], [2.707167, 2.729654, 15.849707], [0.009147, 5.419118, 3.98833], [0.0, 5.429087, 11.884118], [-0.026121, 5.491385, 19.8334], [2.699871, 2.705052, 3.932222], [2.715, 2.714087, 11.884118], [2.715535, 2.786134, 19.829716], [2.702115, 5.405258, 2.012116], [2.714951, 5.429239, 9.903431], [2.706733, 5.468233, 17.827722], [-0.001345, 2.69115, 2.037178], [4.9e-05, 2.714239, 9.903431], [-0.002935, 2.75828, 17.787206], [2.71894, 5.418947, 5.943454], [2.715049, 5.428934, 13.864804], [5.422565, 2.70318, 5.946668], [5.429951, 2.713934, 13.864804], [5.435347, 2.789684, 21.793355], [1.200485, 1.510389, 23.421213], [1.132134, 1.573043, 30.972675], [1.136467, 1.573478, 38.630949], [3.821166, 1.058617, 23.968837], [3.78449, 1.082916, 31.746247], [3.789363, 1.091171, 39.413009], [3.857435, 1.135548, 0.167813], [1.694138, 4.339292, 23.340601], [1.64551, 4.343734, 30.983402], [1.645192, 4.343318, 38.641741], [4.31275, 3.838934, 24.025768], [4.297866, 3.853607, 31.756973], [4.295739, 3.862227, 39.426655], [4.352572, 3.850511, 0.181434], [0.555516, 0.057917, 25.636186], [0.55392, 0.092451, 33.280279], [0.562983, 0.092809, 40.931802], [2.248052, 2.902153, 25.622058], [2.226293, 2.900976, 33.280279], [2.231226, 2.909134, 40.943479], [1.134164, 1.571586, 27.909523], [1.132134, 1.573043, 35.587883], [1.148658, 1.567111, 43.258144], [3.78971, 1.075032, 27.123543], [3.78449, 1.082916, 34.814312], [3.79732, 1.086045, 42.481247], [1.650748, 4.3317, 27.927893], [1.64551, 4.343734, 35.577157], [1.662142, 4.361244, 43.237304], [4.310322, 3.842315, 27.12553], [4.297866, 3.853607, 34.803585], [4.321136, 3.848995, 42.48378], [5.048716, 5.416673, 21.752681], [4.876541, 5.333813, 29.44467], [4.87608, 5.334199, 37.111189], [4.931717, 5.333527, 44.748766], [3.208543, 2.516741, 29.445253], [3.203707, 2.525674, 37.111189], [3.179884, 2.563708, 44.749711], [0.079619, 5.385775, 23.711542], [0.0, 5.428325, 31.364824], [0.003133, 5.433073, 39.023035], [2.695424, 2.6955, 23.704394], [2.715, 2.713325, 31.364824], [2.714438, 2.717478, 39.025628], [2.736932, 2.779183, 0.019436], [0.003045, 5.416144, 27.533293], [0.0, 5.428325, 35.195734], [0.027289, 5.439716, 42.832937], [2.736689, 2.71209, 27.532377], [2.715, 2.713325, 35.195734], [2.698186, 2.71974, 42.853275], [2.802047, 5.147047, 25.579902], [2.777441, 5.148457, 33.280279], [2.785244, 5.156297, 40.949043], [5.405749, 2.458524, 25.590234], [5.362671, 2.477492, 33.280279], [5.356892, 2.488038, 40.945153], [2.771562, 0.223084, 21.886258], [2.654058, 0.273404, 29.447354], [2.652559, 0.278193, 37.111189], [2.652301, 0.30297, 44.780133], [0.080315, 2.94461, 29.436882], [0.067329, 2.949158, 37.111189], [0.013127, 2.984994, 44.800294]]}}, "run_times": ["r²SCAN relaxation of a strained layer in the DFT code, 4 runs (20 atoms): 24 to 57 s each on 16 vCPUs (AMD EPYC).", "r²SCAN bands and permittivity of a strained layer in the DFT code, 2 runs (20 atoms): 99 to 103 s each on 16 vCPUs (AMD EPYC, Intel Xeon).", "r²SCAN, HSE06, dielectric-dependent hybrid and spin–orbit levels of a strained layer in the DFT code, 2 runs (20 atoms): 96 to 106 s each on 16 vCPUs (AMD EPYC).", "r²SCAN relaxation of the superlattice (120 atoms): 235 s on 16 vCPUs (AMD EPYC)."]}